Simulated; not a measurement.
{"formula": "Zn2VO3(PO4)", "space_group": "Cm", "property": "Seebeck coefficient against doping and temperature", "of": {"carriers": "holes"}, "method": {"name": "Boltzmann equation at a constant relaxation time, on r²SCAN's bands with spin–orbit coupling", "program": "The DFT code and BoltzTraP2 26.3.1", "known_error": "In our only tests with gaps over 1 eV in r²SCAN, on three oxides and TiCoSb, whose gaps reach 2.2 eV, it fell short of all 14 measured coefficients, typically by a third."}, "notes": ["BoltzTraP2 interpolated the bands from 156 k-points that symmetry leaves distinct, and misses further points near the edges by about 1 meV.", "Each mass is that of one parabolic band with as many holes and the same conductivity or Seebeck coefficient.", "The values without an axis are for grains of all orientations side by side. In so low a symmetry the axes are the conductivity's principal ones, which are found anew at each doping and temperature.", "While one sign of carrier conducts, the coefficient depends on how the relaxation time changes with energy, and not on its length. The second set of values has scattering in proportion to the density of states, which in doped crystals missed measurements by more, nearly always falling short, and sometimes had the wrong sign.", "Doping only moves the Fermi level in the static crystal's bands, which is crude at 10²¹ per cm³. Phonon drag and polarons are left out, and whether the crystal can be so doped or so heated isn't calculated.", "The remaining notes are on the crystal's structure and ground state.", "In our tests on thirteen oxides of pentavalent V, the gap in r²SCAN was from 13% narrower than the measured one to 30% wider, and more often wider."], "caution": "Some of these results are doubtful; see the notes after them.", "values": {"net_doping_per_cm3": [1e+18, 1e+19, 1e+20, 1e+21], "seebeck_coefficient_microvolt_per_K": {"300 K": [587, 389, 198, 57], "600 K": [678, 480, 285, 117], "900 K": [745, 546, 350, 171]}, "seebeck_coefficient_with_scattering_by_density_of_states_microvolt_per_K": {"300 K": [540, 344, 158, 18], "600 K": [623, 425, 230, 51], "900 K": [679, 480, 283, 95]}, "seebeck_coefficient_by_axis_microvolt_per_K": {"best conducting": {"300 K": [582, 385, 193, 47], "600 K": [665, 467, 271, 97], "900 K": [723, 525, 328, 144]}, "second": {"300 K": [586, 388, 198, 61], "600 K": [681, 483, 288, 125], "900 K": [750, 552, 356, 177]}, "third": {"300 K": [615, 418, 226, 76], "600 K": [717, 519, 324, 154], "900 K": [792, 594, 397, 216]}}, "conductivity_over_relaxation_time_1e18_per_ohm_m_s": {"300 K": [0.016, 0.16, 1.6, 13], "600 K": [0.013, 0.13, 1.3, 10], "900 K": [0.0093, 0.093, 0.91, 7.4]}, "conductivity_over_relaxation_time_by_axis_1e18_per_ohm_m_s": {"best conducting": {"300 K": [0.025, 0.25, 2.5, 18], "600 K": [0.02, 0.2, 1.9, 14], "900 K": [0.013, 0.13, 1.2, 9.3]}, "second": {"300 K": [0.018, 0.18, 1.7, 14], "600 K": [0.015, 0.15, 1.4, 11], "900 K": [0.011, 0.11, 1.0, 8.6]}, "third": {"300 K": [0.005, 0.05, 0.53, 6.3], "600 K": [0.0054, 0.054, 0.55, 5.3], "900 K": [0.0047, 0.047, 0.46, 4.3]}}, "fermi_level_below_the_valence_band_top_eV": {"300 K": [-0.11, -0.05, 0.02, 0.16], "600 K": [-0.29, -0.17, -0.04, 0.12], "900 K": [-0.5, -0.32, -0.14, 0.06]}, "conductivity_mass_in_electron_masses": {"300 K": [1.8, 1.8, 1.8, 2.2], "600 K": [2.1, 2.1, 2.2, 2.8], "900 K": [3.0, 3.0, 3.1, 3.8]}, "seebeck_mass_in_electron_masses": {"300 K": [2.1, 2.1, 2.0, 1.9], "600 K": [2.1, 2.1, 2.1, 2.2], "900 K": [2.3, 2.3, 2.3, 2.5]}, "highest_power_factor_over_relaxation_time_1e10_W_per_m_K2_s": {"300 K": 6.6, "600 K": 15, "900 K": 22}, "doping_at_that_power_factor_per_cm3": {"300 K": 2e+20, "600 K": 5e+20, "900 K": 1e+21}, "seebeck_coefficient_at_that_power_factor_microvolt_per_K": {"300 K": 147, "600 K": 158, "900 K": 171}, "gap_of_these_bands_eV": 2.65}, "structure": {"cell": {"a": 6.43, "b": 8.359, "c": 4.78, "beta": 104.33}, "sites": [["Zn", "4b", 0, 0.1913, 0], ["V", "2a", 0.2612, 0, 0.596], ["P", "2a", 0.7231, 0, 0.4063], ["O", "2a", 0.1135, 0, 0.2444], ["O", "2a", 0.5249, 0, 0.5378], ["O", "2a", 0.9164, 0, 0.6752], ["O", "4b", 0.221, 0.3487, 0.2261], ["O", "4b", 0.2645, 0.1706, 0.7902]], "relaxed_in": "r²SCAN", "starting_structure": "a calculated one from the Open Quantum Materials Database"}, "ground_state": {"method": "r²SCAN", "program": "dft", "energy_above_hull_meV_per_atom": 6, "magnetic_order": "none"}, "notes_on_the_results": {"notes": ["The bands have a gap of 2.65 eV, against a gap of 2.65 eV without spin–orbit coupling.", "Within 0.3 eV of their top, the valence bands have maxima at the zone-boundary point k = (0, 0, 0.5) (one valley), at the zone-boundary point k = (0.5, 0.5, 0) (2 valleys, 0.26 eV lower) and at a point near k = (0, 0.25, 0) (2 valleys, 0.26 eV lower). Here k is in the reciprocal axes of the conventional cell. Valleys with a barrier of under 15 meV between them count as one.", "The highest power factor is sought among the dopings of 10¹⁷ to 10²¹ per cm³ that give the coefficient the carriers' own sign, and leave the Fermi level within 0.5 eV of the gap. At 900 K it is still rising at one of those limits."]}, "run_times": {"this_property": ["r²SCAN+SOC single point with band energies, 2 runs (11 atoms, 80 k-points): 21 s (bands at 99 k-points) and 23 s (bands at 97 k-points) on 16 vCPUs (Intel Xeon).", "BoltzTraP2, band interpolation and Boltzmann transport (11 atoms, 14 bands, 156 irreducible k-points): 7 s on 4 vCPUs (Intel Xeon).", "BoltzTraP2, band interpolation and search for valleys (11 atoms, 14 bands, 156 irreducible k-points): 3 s on 4 vCPUs (Intel Xeon).", "Together these used 12 vCPU-minutes."]}}